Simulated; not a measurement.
{"formula": "Cs4Ge(P2Se6)2", "space_group": "Pca2_1", "property": "the band gap in the modified Becke–Johnson potential, a semilocal stand-in for a hybrid", "method": {"name": "the mBJ potential, starting from the crystal as relaxed in r²SCAN+rVV10", "program": "VASP 6.6.1", "run_in": "mBJ", "in_general": "Tran and Blaha's potential (2009) is made for gaps. It is self-consistent on the ground state's structure and magnetic order, without spin–orbit coupling. In our tests against measured gaps, it erred by 0.2 eV without bias for 29 common s–p semiconductors, where r²SCAN was 0.55 too low. mBJ averaged 0.7 too low for wide-gap insulators, 0.4 for empty d shells and 1.3 for copper(I). Open d shells can be far off. VASP gives the potential and its levels, and our own scripts find the band edges.", "caveats": ["The authors of mBJ fitted its two parameters to the measured band gaps of 23 solids, and this crystal may have been among them."]}, "values": {"band_gap_in_mBJ_in_eV": 1.87, "excess_of_the_least_direct_gap_over_the_band_gap_in_mBJ_in_eV": 0}, "structure": {"cell": {"a": 14.257, "b": 7.589, "c": 24.61}, "sites": [["Cs", "4a", 0.035, 0.2347, 0], ["Cs", "4a", 0.124, 0.27, 0.3919], ["Cs", "4a", 0.1737, 0.6828, 0.1259], ["Cs", "4a", 0.1797, 0.7176, 0.7652], ["Ge", "4a", 0.0774, 0.1681, 0.6917], ["P", "4a", 0.0466, 0.726, 0.3038], ["P", "4a", 0.1002, 0.2267, 0.8372], ["P", "4a", 0.1074, 0.3346, 0.5562], ["P", "4a", 0.2069, 0.1105, 0.5766], ["Se", "4a", 0.0169, 0.7556, 0.0162], ["Se", "4a", 0.0557, 0.945, 0.2386], ["Se", "4a", 0.0591, 0.4791, 0.2613], ["Se", "4a", 0.0697, 0.4389, 0.6422], ["Se", "4a", 0.1041, 0.9384, 0.6283], ["Se", "4a", 0.1053, 0.9788, 0.8778], ["Se", "4a", 0.1347, 0.458, 0.8826], ["Se", "4a", 0.1408, 0.7798, 0.3685], ["Se", "4a", 0.1821, 0.1958, 0.1292], ["Se", "4a", 0.1889, 0.5322, 0.5166], ["Se", "4a", 0.1941, 0.2216, 0.759], ["Se", "4a", 0.2391, 0.9835, 0.5023]], "relaxed_in": "r²SCAN+rVV10", "starting_structure": "a measured one from the Crystallography Open Database"}, "notes_on_the_results": {"notes": ["Band gap in mBJ, by VASP, on the structure that r²SCAN+rVV10 gave: 1.87 eV, direct, at Γ.", "The potential's strength c, which follows from the cell's mean of |∇ρ|/ρ, is 1.26. Becke and Johnson's own potential has c = 1.", "Band gap in r²SCAN+rVV10 itself, by our DFT code in the ground state: 1.56 eV, direct, at Γ."]}, "run_times": {"this_calculation": ["VASP, mBJ ground state and band-edge search (84 atoms, 6 k-points): 2.7 h on 60 vCPUs (AMD EPYC)."]}}